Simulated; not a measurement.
{"material": "AlN with Y on 16.7% of the cation sites, with the dopants confined to every second basal plane, stress-free", "wanted": "its permittivity, stiffness and piezoelectric constants", "series": ["AlN with 8 Y on cation sites, in a cell of 48 formula units, stress-free: the dopants' arrangement changes", "AlN with 8 X on cation sites, in a cell of 48 formula units, with the dopants confined to every second basal plane, stress-free: the element X changes", "AlN with n Y on cation sites, in a cell of 48 formula units, with the dopants confined to every second basal plane, stress-free: the number n changes"], "method": "Plane-wave PAW DFT in our DFT code, at 0 K, in a neutral periodic cell of 48 formula units, Al40Y8N48, with a smooth cutoff centred at 570 eV (510 in HSE06). Structures were searched with the learned potential PET-MAD, and relaxed on the forces of r²SCAN+rVV10. The cell's a and c are relaxed, and it keeps its hexagonal shape. Values in r²SCAN, PBEsol, LDA and HSE06 are each relaxed again in that functional, on its own lattice. Gaps are between the last filled and the first empty level on four k-points that include Γ, after a search for lower electronic states. Optical permittivities and Born charges are by perturbation theory, on k-points that our DFT code refines. The ions' harmonic response, the stiffness and the Berry phases are by finite differences on the k-point (¼, ¼, ¼), and in HSE06 on those four points.", "definitions": "Permittivities are relative and at fixed strain, stiffnesses are at fixed field, and piezoelectric constants are the proper ones. All are those of one domain, with no part from moving walls, hopping defects or a change of phase. Axis 3 is c, from a cation to the anion that it bonds along c, and the tensors are averaged about it. d33f = e33/C33 and e31f = e31 − e33·C13/C33 are a clamped film's, kt² = e33²/(e33² + ε₀·ε33·C33), and the sound speed is the longitudinal one at open circuit. The effective polar frequency is that at which one vibration with all the Born charges' strength would give the ions' part of the permittivity. The shifts are means along axis 3, for a field or a strain along it, and linearity is tested only there. Coordinations are Hoppe's effective ones.", "known_errors": ["Mean errors of r²SCAN+rVV10 against measurements at room temperature, with marks that were set beforehand: undoped wurtzites' stiffness, 5% on 15 values (mark 10%); undoped wurtzites' piezoelectric constants, 17% on 6 values (mark 20%); undoped wurtzites' static permittivity, 8% on 5 values (mark 15%); AlScN's stiffness, 5% on 14 values (mark 10%) and 8% on 6 changes with doping (mark 50%); AlScN's piezoelectric constants e, 10% on 11 values (mark 20%) and 22% on 2 changes with doping (mark 50%); AlScN's piezoelectric constants d, 13% on 7 values (mark 30%); d33 in wurtzite alloys other than AlScN, 57% on 4 values (mark 30%), which misses; their gain in d33, 37% on 6 changes with doping (mark 50%); AlN alloys' coupling, 36% on 7 values (mark 30%) and 65% on 2 changes with doping (mark 50%), which misses; AlN alloys' sound speed, 6% on 5 values (mark 7%) and 20% on 3 changes with doping (mark 50%); AlN alloys' static permittivity, 19% on 8 values (mark 20%); wurtzites' optical permittivity, 12% on 11 values (mark 10%) and 37% on 5 changes with doping (mark 50%), which misses.", "For AlN and its alloys alone, the sizes were off by these amounts: static permittivity −35 to +15% (9 values); constants e −13 to +24% (14 values); constants d −22 to +28% (9 values); coupling −4 to +94% (7 values); stiffness −16 to +14% (19 values); optical permittivity −6 to −3% (3 values).", "Most alloys' measured values are films' or resonators', and laboratories differ by up to about half, so that error may not all be the method's. Strained films, GaN's piezoelectric constants and hosts other than AlN, GaN and ZnO weren't checked against measurements.", "Against denser k-meshes, in three alloys, the semilocal permittivities, stiffnesses and e33 moved by 0.2% at most, and the shears' e by under 2%.", "In 8 polar cells VASP, along our DFT code's patterns of shifts, differed on average by 12.6% in the ions' part of ε33, 1.2% in e33 and 0.3% in C33.", "In 12 nitride alloys, the standard deviation between two or three quasi-random arrangements was 0 to 8% in e33, 1 to 12% in d33f and 0 to 5% in ε33."], "phases": {"wurtzite": {"static_permittivity_33": {"r²SCAN+rVV10": 10.31, "r²SCAN": 10.36, "PBEsol": 11.06, "LDA": 10.79, "HSE06": 10.29}, "static_permittivity_11": {"r²SCAN+rVV10": 9.32, "r²SCAN": 9.35, "PBEsol": 9.87, "LDA": 9.68, "HSE06": 9.16}, "optical_permittivity_33": {"r²SCAN+rVV10": 4.78, "r²SCAN": 4.76, "PBEsol": 5.23, "LDA": 5.14, "HSE06": 4.63}, "optical_permittivity_11": {"r²SCAN+rVV10": 4.8, "r²SCAN": 4.78, "PBEsol": 5.24, "LDA": 5.17, "HSE06": 4.62}, "e33_C_per_m2": {"r²SCAN+rVV10": 1.59, "r²SCAN": 1.54, "PBEsol": 1.69, "LDA": 1.75, "HSE06": 1.63}, "e31_C_per_m2": {"r²SCAN+rVV10": -0.59, "r²SCAN": -0.57, "PBEsol": -0.61, "LDA": -0.64, "HSE06": -0.59}, "e15_C_per_m2": {"r²SCAN+rVV10": -0.42, "r²SCAN": -0.4, "PBEsol": -0.42, "LDA": -0.44, "HSE06": -0.4}, "d33_pm_per_V": {"r²SCAN+rVV10": 7.9, "r²SCAN": 7.6, "PBEsol": 9.5, "LDA": 9.5, "HSE06": 8.2}, "d31_pm_per_V": {"r²SCAN+rVV10": -3.4, "r²SCAN": -3.2, "PBEsol": -4.0, "LDA": -4.0, "HSE06": -3.5}, "d15_pm_per_V": {"r²SCAN+rVV10": -4.7, "r²SCAN": -4.5, "PBEsol": -5.1, "LDA": -5.2, "HSE06": -4.4}, "d33f_pm_per_V": {"r²SCAN+rVV10": 5.25, "r²SCAN": 5.1, "PBEsol": 6.11, "LDA": 6.05, "HSE06": 5.46}, "e31f_C_per_m2": {"r²SCAN+rVV10": -1.2, "r²SCAN": -1.15, "PBEsol": -1.32, "LDA": -1.38, "HSE06": -1.24}, "thickness_coupling_kt2_percent": {"r²SCAN+rVV10": 8.3, "r²SCAN": 7.9, "PBEsol": 9.5, "LDA": 10.0, "HSE06": 8.9}, "C33_GPa": {"r²SCAN+rVV10": 302, "r²SCAN": 301, "PBEsol": 277, "LDA": 289, "HSE06": 298}, "C11_GPa": {"r²SCAN+rVV10": 314, "r²SCAN": 313, "PBEsol": 296, "LDA": 309, "HSE06": 316}, "C12_GPa": {"r²SCAN+rVV10": 134, "r²SCAN": 131, "PBEsol": 130, "LDA": 138, "HSE06": 133}, "C13_GPa": {"r²SCAN+rVV10": 117, "r²SCAN": 115, "PBEsol": 116, "LDA": 123, "HSE06": 118}, "C44_GPa": {"r²SCAN+rVV10": 88, "r²SCAN": 89, "PBEsol": 82, "LDA": 85, "HSE06": 90}, "sound_speed_along_c_km_per_s": {"r²SCAN+rVV10": 9.42, "r²SCAN": 9.41, "PBEsol": 9.09, "LDA": 9.21, "HSE06": 9.38}, "gap_eV": {"r²SCAN+rVV10": 3.51, "r²SCAN": 3.54, "PBEsol": 2.97, "LDA": 3.09, "HSE06": 4.3}, "lattice_constants_A": {"r²SCAN+rVV10": [3.223, 5.1], "r²SCAN": [3.227, 5.109], "PBEsol": [3.229, 5.098], "LDA": [3.204, 5.057], "HSE06": [3.225, 5.091]}, "what_explains_them_in_r²SCAN+rVV10": {"c_over_a": 1.583, "mean_u": 0.3846, "least_and_most_buckling_of_a_column_A": [0.24, 0.71], "volume_per_cation_site_A3": 22.94, "density_g_per_cm3": 3.714, "by_element": {"Al": {"coordination": 4.0, "bond_A": 1.911, "bader_charge_e": 2.49, "born_charge_11_33_e": [2.59, 2.68], "shift_against_N_pm_per_MV_per_cm": 0.23, "shift_against_N_pm_per_percent_of_strain": 0.87}, "Y": {"coordination": 4.0, "bond_A": 2.183, "bader_charge_e": 1.95, "born_charge_11_33_e": [3.22, 3.2], "shift_against_N_pm_per_MV_per_cm": 0.35, "shift_against_N_pm_per_percent_of_strain": 1.98}, "N": {"coordination": 3.7, "bond_A": 1.927, "bader_charge_e": -2.4, "born_charge_11_33_e": [-2.69, -2.77]}}, "largest_shear_stress_that_the_held_shape_leaves_GPa": 0.5, "effective_polar_frequency_11_33_per_cm": [596, 554], "ions'_part_of_the_permittivity_33": {"linear": 5.53, "between fields of ±1 MV/cm": 5.53}, "with_the_ions_clamped": {"e33_C_per_m2": -0.49, "C33_GPa": 411}, "ions'_part_of_e33_C_per_m2": {"linear": 2.08, "between strains of ±0.5%": 2.08}}}}, "changes": {"from": "AlN with Y on 16.7% of the cation sites, stress-free", "the wurtzite phase's static permittivity along c": {"r²SCAN+rVV10": -1.04, "r²SCAN": -1.04, "PBEsol": -1.06, "LDA": -1.04, "HSE06": -1.05, "methods_agree_on_the_sign": "yes"}, "the wurtzite phase's e33, in C/m²": {"r²SCAN+rVV10": -0.2, "r²SCAN": -0.2, "PBEsol": -0.22, "LDA": -0.23, "HSE06": -0.2, "methods_agree_on_the_sign": "yes"}, "the wurtzite phase's d33 with its plane clamped, in pm/V": {"r²SCAN+rVV10": -0.9, "r²SCAN": -0.88, "PBEsol": -1.07, "LDA": -1.07, "HSE06": -0.92, "methods_agree_on_the_sign": "yes"}, "the wurtzite phase's thickness coupling kt², in %": {"r²SCAN+rVV10": -1.6, "r²SCAN": -1.4, "PBEsol": -1.8, "LDA": -1.8, "HSE06": -1.5, "methods_agree_on_the_sign": "yes"}, "the wurtzite phase's C33, in GPa": {"r²SCAN+rVV10": 11, "r²SCAN": 10, "PBEsol": 12, "LDA": 11, "HSE06": 11, "methods_agree_on_the_sign": "yes"}}, "r²SCAN+rVV10_structure_of_the_wurtzite_phase": {"cell_A": [[9.668, 0.0, 0.0], [0.0, 11.164, 0.0], [0.0, 0.0, 10.201]], "fractional_positions": {"Al": "0.9994 0.0141 0.9978; 0.1593 0.2557 0.9987; 0.9968 0.1678 0.2490; 0.1567 0.4142 0.2441; 0.9927 0.0090 0.5023; 0.1515 0.2559 0.4979; 0.9985 0.1710 0.7493; 0.1631 0.4169 0.7555; 0.9949 0.4901 0.9990; 0.9922 0.6600 0.2610; 0.1591 0.9221 0.2568; 0.9859 0.4906 0.4991; 0.9957 0.6578 0.7464; 0.1621 0.9236 0.7544; 0.3320 0.1788 0.2604; 0.5102 0.4155 0.2524; 0.5094 0.2556 0.5010; 0.3270 0.1746 0.7447; 0.5013 0.4223 0.7508; 0.3332 0.4983 0.0012; 0.5030 0.7369 0.9977; 0.3409 0.6675 0.2492; 0.5108 0.9107 0.2612; 0.5122 0.7444 0.5014; 0.3381 0.6634 0.7586; 0.5025 0.9086 0.7467; 0.8372 0.2551 0.9975; 0.6685 0.1651 0.2638; 0.8312 0.4150 0.2493; 0.6752 0.9953 0.5039; 0.8322 0.2505 0.4987; 0.6724 0.1696 0.7377; 0.8323 0.4147 0.7495; 0.6673 0.5006 0.9967; 0.6669 0.6643 0.2583; 0.8366 0.9168 0.2653; 0.6759 0.4971 0.5003; 0.8280 0.7459 0.5009; 0.6634 0.6619 0.7447; 0.8407 0.9187 0.7395", "Y": "0.1603 0.7462 0.9951; 0.1629 0.7497 0.4962; 0.3361 0.0045 0.9997; 0.5035 0.2574 0.9949; 0.3413 0.0102 0.4900; 0.3333 0.4868 0.4893; 0.6769 0.0017 0.9947; 0.8290 0.7472 0.9971", "N": "0.9958 0.0028 0.1888; 0.1643 0.2484 0.1878; 0.9925 0.1684 0.4372; 0.1342 0.4094 0.4269; 0.0022 0.0074 0.6870; 0.1607 0.2546 0.6862; 0.9985 0.1765 0.9400; 0.1641 0.4179 0.9460; 0.9943 0.4994 0.1867; 0.1631 0.7491 0.2223; 0.9759 0.6495 0.4438; 0.1445 0.9341 0.4362; 0.9981 0.4943 0.6874; 0.1666 0.7505 0.7215; 0.9922 0.6381 0.9256; 0.1486 0.9326 0.9359; 0.3383 0.0032 0.2293; 0.5043 0.2478 0.2121; 0.3302 0.2048 0.4438; 0.5308 0.4091 0.4346; 0.3356 0.0018 0.7132; 0.5003 0.2541 0.6923; 0.3116 0.1848 0.9250; 0.5007 0.4373 0.9352; 0.3339 0.4955 0.1980; 0.5062 0.7491 0.1876; 0.3583 0.6729 0.4295; 0.5281 0.9022 0.4441; 0.3296 0.4991 0.7074; 0.4989 0.7443 0.6871; 0.3476 0.6551 0.9439; 0.5057 0.8901 0.9283; 0.6718 0.0001 0.2153; 0.8299 0.2493 0.1900; 0.6679 0.1616 0.4518; 0.8290 0.4104 0.4371; 0.6678 0.9990 0.6932; 0.8366 0.2525 0.6846; 0.6895 0.1797 0.9183; 0.8302 0.4151 0.9397; 0.6694 0.5015 0.1874; 0.8323 0.7515 0.2167; 0.6695 0.6597 0.4453; 0.8385 0.9147 0.4525; 0.6690 0.4975 0.6881; 0.8320 0.7483 0.6923; 0.6514 0.6530 0.9279; 0.8605 0.9259 0.9204"}}, "run_times": ["one phase's search with PET-MAD, and its r²SCAN+rVV10 relaxations in our DFT code, 2 runs (96 atoms): 169 to 211 s each on 8 vCPUs (Intel Xeon).", "r²SCAN+rVV10 relaxations and responses to fields and strains, for 1 phase, in our DFT code (96 atoms): 1,530 s on 16 vCPUs (Intel Xeon).", "the phases relaxed again in r²SCAN, in our DFT code, with steps from PET-MAD (96 atoms): 110 s on 8 vCPUs (Intel Xeon).", "r²SCAN relaxations and responses to fields and strains, for 1 phase, in our DFT code (96 atoms): 1,106 s on 16 vCPUs (Intel Xeon).", "the phases relaxed again in PBEsol, in our DFT code, with steps from PET-MAD (96 atoms): 44 s on 8 vCPUs (Intel Xeon).", "PBEsol relaxations and responses to fields and strains, for 1 phase, in our DFT code (96 atoms): 233 s on 16 vCPUs (AMD EPYC).", "the phases relaxed again in LDA, in our DFT code, with steps from PET-MAD (96 atoms): 54 s on 8 vCPUs (Intel Xeon).", "LDA relaxations and responses to fields and strains, for 1 phase, in our DFT code (96 atoms): 401 s on 16 vCPUs (Intel Xeon).", "HSE06 relaxations and responses to fields and strains, for 1 phase, in our DFT code (96 atoms): 6,383 s on 16 vCPUs (Intel Xeon)."]}